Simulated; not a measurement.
{"material": "amorphous Si₆₂Zr₂₁Ca₁₂Zn₅ oxide", "family": "silicate glasses and oxynitrides", "design": {"base": "Si", "second": "Zn", "second_percent": 5, "third": "Ca", "third_percent": 12, "fourth": "Zr", "fourth_percent": 21, "nitrogen": 0}, "nominal_atomic_percent": {"Ca": 4.24, "O": 64.66, "Si": 21.91, "Zn": 1.77, "Zr": 7.42}, "method": "One cell of this glass, which learned potentials quenched from the melt and DFT then relaxed. One cell's values scatter about the glass's. Springs kept the hot anions from pairing. So fast a quench leaves more disorder than a real glass has, and the composition may really crystallise or unmix. VASP then calculated the cells in r²SCAN+rVV10 at one k-point, without spin. A cell counts as relaxed if no force is over 0.15 eV/Å. A learned potential proposes how the ions follow a strain or a field, and directions in which it slides are pinned. That can leave one cell's modulus a fifth too high. The moduli are Voigt's averages, an upper bound. Neighbours are counted within 1.32 times the cation's usual distance to its three nearest anions, and their means are over the cations. The mean bond length averages each kind of bond's median. The formation energy is from the elements' crystals and molecules, whose runs had their own cutoff and k-meshes, with no correction. The electrons' responses are plain r²SCAN's. The spectrum is of independent electrons on a finer mesh, with the empty bands raised by HSE06's shift. Tauc's line is fitted where α is 30,000 to 200,000 per cm, and no gap is given where it ends well below the cells' lowest transitions. The index is at 633 nm, from ε∞ in a finite field, with that spectrum's dispersion.", "check_against_measurements": {"summary": "Against measurements on dense films and bulk glasses of oxides and oxynitrides, this method's mean error, and its root-mean-square error in a change, were: density 1% low and 5% (45 cases); Young's modulus 18% low and 21% (29 cases); index 1% high and 3% (34 cases); dielectric constant κ 3% low and 37% (76 cases); Tauc gap 13% low and 23% (31 cases, and 1 with no value). Over amorphous materials of all sorts, they were 1% high and 2% for 50 bond lengths, and 1% high and 13% for 53 coordination numbers. No formation energy or thermal conductivity was compared.", "properties": {"density": {"bar": "met", "least_change_taken_as_resolved": "12%"}, "Young's modulus": {"bar": "missed, with an error in a change of 21% (23% among films), against a bar of 11% and 64% for predicting no change", "least_change_taken_as_resolved": "26%"}, "refractive index": {"bar": "missed, with an error in a change of 4.1% among films, against a bar of 3.5% and 19% for predicting no change", "least_change_taken_as_resolved": "7%"}, "dielectric constant κ": {"bar": "missed, with an error in a change of 37% (45% among films), against a bar of 15% and 90% for predicting no change", "least_change_taken_as_resolved": "45%"}, "Tauc gap": {"bar": "missed, with an error in a change of 23%, against a bar of 9% and 39% for predicting no change", "least_change_taken_as_resolved": "26%"}, "mean bond length": {"bar": "missed, with an error in a change of 2.7% among films, against a bar of 2% and 22% for predicting no change", "least_change_taken_as_resolved": "4%"}, "mean coordination number": {"bar": "missed, with an error in a change of 13% (15% among films), against a bar of 10% and 69% for predicting no change", "least_change_taken_as_resolved": "17%"}}}, "atoms_in_the_cell": {"Ca": 4, "O": 64, "Si": 22, "Zn": 2, "Zr": 7}, "density_g_per_cm3": 3.252, "youngs_modulus_gpa": 90.931, "mean_coordination": 4.743, "mean_bond_length_angstrom": 1.899, "formation_energy_ev_per_atom": -3.117, "static_dielectric_constant": 8.317, "refractive_index": 1.691, "tauc_gap_ev": 5.954, "bulk_modulus_gpa": 66.149, "shear_modulus_gpa": 35.775, "electronic_dielectric_constant": 2.806, "hse06_gap_between_levels_at_gamma_ev": 5.568, "failures": [], "structure_from_the_learned_potential": {"cubic_cell_side_angstrom": 10.991, "positions_angstrom": {"Ca": [[7.31, 2.368, 2.669], [3.811, 1.154, 8.255], [10.264, 4.44, 9.127], [7.84, 10.262, 6.813]], "O": [[0.326, 3.289, 2.692], [5.905, 3.762, 10.235], [3.678, 8.657, 5.702], [7.777, 2.593, 6.454], [3.396, 3.056, 10.014], [0.809, 8.203, 3.358], [2.496, 9.425, 10.394], [2.831, 3.247, 4.49], [5.5, 2.449, 5.089], [1.336, 9.505, 6.651], [9.774, 9.782, 2.947], [6.837, 5.08, 8.278], [0.72, 1.626, 4.702], [1.299, 5.621, 3.089], [2.844, 7.379, 7.734], [2.49, 1.211, 6.346], [10.719, 5.059, 0.868], [3.328, 7.214, 3.489], [8.512, 3.199, 9.51], [7.671, 0.145, 3.962], [10.174, 7.714, 1.302], [6.021, 0.605, 6.946], [5.898, 6.724, 3.248], [9.612, 1.423, 3.148], [0.295, 7.736, 9.053], [5.248, 10.569, 3.324], [7.816, 0.139, 9.248], [5.628, 7.294, 7.238], [7.393, 7.349, 0.561], [6.502, 9.075, 5.184], [4.317, 5.271, 8.483], [8.558, 6.07, 2.934], [9.68, 3.389, 4.818], [1.733, 0.913, 0.181], [4.827, 1.942, 2.193], [10.249, 0.717, 10.308], [9.912, 10.617, 7.919], [5.359, 2.947, 7.71], [9.276, 4.772, 6.992], [4.56, 5.49, 5.339], [2.558, 6.922, 0.745], [9.8, 10.87, 5.404], [9.348, 9.17, 10.024], [1.694, 5.274, 9.613], [2.096, 4.06, 0.989], [4.48, 4.713, 2.044], [5.196, 0.09, 9.893], [2.957, 0.736, 3.738], [7.888, 4.086, 0.992], [1.608, 7.036, 5.461], [1.364, 0.764, 8.605], [7.036, 1.701, 0.246], [7.024, 10.092, 0.48], [7.302, 6.346, 5.278], [8.808, 7.94, 7.749], [0.833, 9.815, 1.389], [7.216, 8.916, 2.702], [6.749, 4.268, 3.691], [0.738, 2.936, 9.98], [9.183, 6.384, 9.761], [4.319, 7.558, 9.659], [3.475, 10.631, 1.48], [5.135, 8.43, 1.095], [10.408, 2.33, 7.123]], "Si": [[6.706, 0.293, 10.436], [9.281, 3.224, 6.413], [7.208, 5.812, 3.714], [10.617, 2.504, 3.859], [6.609, 9.896, 3.816], [4.402, 6.876, 8.2], [9.385, 10.673, 9.422], [2.386, 1.762, 4.844], [2.102, 10.404, 0.643], [0.733, 1.305, 9.971], [9.317, 10.973, 3.892], [2.271, 8.243, 6.367], [6.759, 8.653, 1.185], [0.849, 4.597, 1.907], [9.674, 7.82, 9.168], [2.054, 3.88, 10.348], [5.547, 4.235, 8.688], [7.473, 3.244, 10.67], [6.21, 2.116, 6.501], [1.725, 6.989, 3.842], [4.136, 0.539, 2.668], [10.852, 8.819, 2.209]], "Zn": [[4.482, 9.364, 10.466], [4.379, 3.212, 0.734]], "Zr": [[7.875, 6.24, 7.168], [2.05, 7.321, 9.867], [5.114, 7.407, 5.139], [0.442, 0.409, 6.755], [4.651, 4.011, 4.092], [8.96, 6.113, 0.978], [4.216, 6.685, 1.77]]}}, "structure_relaxed_by_dft": {"cubic_cell_side_angstrom": 10.951, "positions_angstrom": {"Ca": [[7.285, 2.342, 2.666], [3.773, 1.171, 8.255], [10.245, 4.432, 9.022], [7.814, 10.204, 6.808]], "O": [[0.322, 3.239, 2.617], [5.887, 3.719, 10.187], [3.657, 8.616, 5.668], [7.746, 2.561, 6.404], [3.38, 3.037, 9.951], [0.837, 8.166, 3.33], [2.473, 9.426, 10.331], [2.826, 3.263, 4.444], [5.474, 2.417, 5.038], [1.32, 9.485, 6.632], [9.733, 9.701, 2.952], [6.82, 5.048, 8.244], [0.721, 1.629, 4.675], [1.236, 5.577, 3.093], [2.842, 7.378, 7.728], [2.481, 1.255, 6.342], [10.682, 5.04, 0.814], [3.322, 7.098, 3.498], [8.508, 3.196, 9.471], [7.643, 0.13, 3.943], [10.149, 7.673, 1.26], [5.994, 0.569, 6.909], [5.874, 6.662, 3.238], [9.587, 1.384, 3.105], [0.287, 7.745, 8.99], [5.221, 10.478, 3.329], [7.767, 0.149, 9.225], [5.62, 7.279, 7.239], [7.346, 7.317, 0.515], [6.501, 9.013, 5.19], [4.297, 5.241, 8.462], [8.555, 6.059, 2.905], [9.633, 3.369, 4.755], [1.72, 0.95, 0.219], [4.838, 1.897, 2.177], [10.191, 0.745, 10.313], [9.877, 10.612, 7.911], [5.338, 2.918, 7.662], [9.212, 4.774, 6.925], [4.585, 5.447, 5.402], [2.512, 6.923, 0.776], [9.765, 10.839, 5.392], [9.307, 9.158, 10.017], [1.7, 5.282, 9.554], [2.111, 4.077, 0.973], [4.508, 4.669, 2.012], [5.16, 0.114, 9.892], [2.955, 0.731, 3.743], [7.853, 4.098, 0.986], [1.577, 6.997, 5.464], [1.346, 0.774, 8.6], [7.037, 1.705, 0.269], [7.003, 10.068, 0.516], [7.296, 6.337, 5.259], [8.748, 7.99, 7.716], [0.809, 9.792, 1.369], [7.204, 8.843, 2.71], [6.764, 4.239, 3.697], [0.722, 2.956, 9.948], [9.136, 6.372, 9.665], [4.308, 7.504, 9.674], [3.459, 10.572, 1.483], [5.108, 8.399, 1.127], [10.378, 2.36, 7.089]], "Si": [[6.673, 0.304, 10.427], [9.236, 3.224, 6.356], [7.215, 5.788, 3.706], [10.579, 2.481, 3.807], [6.592, 9.831, 3.82], [4.389, 6.847, 8.197], [9.341, 10.661, 9.41], [2.385, 1.78, 4.827], [2.086, 10.385, 0.641], [0.716, 1.328, 9.963], [9.289, 10.909, 3.875], [2.252, 8.217, 6.352], [6.734, 8.612, 1.191], [0.836, 4.578, 1.876], [9.629, 7.831, 9.121], [2.051, 3.887, 10.292], [5.529, 4.202, 8.643], [7.461, 3.238, 10.627], [6.181, 2.079, 6.455], [1.711, 6.932, 3.842], [4.13, 0.511, 2.673], [10.82, 8.768, 2.19]], "Zn": [[4.461, 9.334, 10.451], [4.368, 3.163, 0.726]], "Zr": [[7.832, 6.26, 7.163], [2.021, 7.321, 9.85], [5.104, 7.364, 5.13], [0.44, 0.431, 6.738], [4.657, 4.022, 4.082], [8.917, 6.078, 0.939], [4.204, 6.637, 1.747]]}}, "run_times": ["melt and quench on the learned potential PET-MAD-S 1.6 (with VASP's single points, to correct its pressure), 6 runs (99 to 102 atoms): 3,198 to 3,706 s each on 4 vCPUs (Intel Xeon).", "r²SCAN+rVV10 relaxation in VASP, 6 runs (99 to 102 atoms): 695 to 1,819 s each on 16 vCPUs (AMD EPYC, Intel Xeon).", "r²SCAN response to a field in VASP, 4 runs (99 to 102 atoms): 1,129 to 2,164 s each on 16 vCPUs (AMD EPYC, Intel Xeon).", "r²SCAN+rVV10 force constants in VASP, 4 runs (99 to 102 atoms): 987 to 1,347 s each on 16 vCPUs (AMD EPYC, Intel Xeon).", "r²SCAN+rVV10 elastic constants in VASP, 6 runs (99 to 102 atoms): 1,744 to 3,118 s each on 16 vCPUs (AMD EPYC, Intel Xeon).", "HSE06 levels in VASP, 4 runs (99 to 102 atoms): 153 to 242 s each on 16 vCPUs (AMD EPYC, Intel Xeon).", "r²SCAN optical spectrum in VASP, 4 runs (99 to 102 atoms): 467 to 782 s each on 16 vCPUs (AMD EPYC, Intel Xeon).", "r²SCAN response to a field in VASP (again, by damped steps, as the Born charges had missed their sum rule) (102 atoms): 2,904 s on 16 vCPUs (AMD EPYC)."]}